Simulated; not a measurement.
{"formula": "Ba4Y2Cu6O13", "space_group": "Fmmm", "property": "band gap and magnetic moments under pressure", "method": {"name": "r²SCAN, from cells of slightly less and more volume with the shape and atoms relaxed, at 0 K", "program": "dft", "known_error": "In our tests of r²SCAN on nine mostly stiff crystals without moments, the gap's dE/d ln V was on average 1.0 eV from the measured one and its dE/dP 7 meV per GPa, though a soft crystal's error per GPa can be many times that, and those tests say nothing of a magnet's slopes."}, "notes": ["The remaining notes are on the crystal's structure and ground state.", "r²SCAN binds monovalent Cu in oxides too weakly against divalent Cu and the metal, by about 0.1 eV for each Cu atom in our test against measurement. So it makes Cu₂O unstable against CuO and Cu, though the real one is stable.", "r²SCAN can choose the wrong magnetic order, or give one to a crystal that really has none."], "caution": "Some of these results are doubtful; see the notes after them.", "structure": {"cell": {"a": 7.659, "b": 7.782, "c": 23.625}, "sites": [["Ba", "16n", 0.2421, 0, 0.0958], ["Y", "8d", 0.25, 0, 0.25], ["Cu", "8h", 0, 0.2408, 0], ["Cu", "16m", 0, 0.2487, 0.3179], ["O", "4a", 0, 0, 0], ["O", "8i", 0, 0, 0.188], ["O", "8i", 0, 0, 0.3094], ["O", "16j", 0.25, 0.25, 0.1896], ["O", "16m", 0, 0.2281, 0.4243]], "relaxed_in": "r²SCAN", "starting_structure": "a calculated one from the Alexandria database"}, "values": {"gap_slope_with_pressure_meV_per_GPa": -0.2, "gap_slope_with_log_volume_eV": 0.02, "least_direct_gap_slope_with_log_volume_eV": null, "log_moment_slope_with_log_volume": null, "hydrostatic_bulk_modulus_GPa": 101}, "ground_state": {"method": "r²SCAN", "program": "dft", "energy_above_hull_meV_per_atom": 7, "band_gap_eV": 0.41, "magnetic_order": "antiferromagnetic"}, "notes_on_the_results": {"notes": ["With 2% less and more volume (steps of 0.02 in ln V), and the shape and atoms relaxed, in the same magnetic order, the pressure changes by +2.15 and −1.91 GPa, which is a bulk modulus of 101 GPa. Each 1% of volume changes a by 0.16%, b by 0.21% and c by 0.62%.", "The r²SCAN gap changes by −2 meV when squeezed and by −1 meV when stretched, so dE/d ln V is 0.02 eV and dE/dP is −0.2 meV per GPa. The two sides differ, so that slope is rough.", "The least direct gap is given no slope, since the cell folds the bands of a smaller one.", "The integral of the spin density's size, which is 0.12 μB per atom, changes by +1.96% when squeezed and by +6.57% when stretched. Those make no single slope, as where the spin state changes. The squeezed side alone gives a d ln m/d ln V of −0.98 and the stretched side 3.28, and neither counts as a result.", "A slope of under 1 eV in the volume is within the method's error, so even its sign is unsure.", "The remaining notes are on the crystal's structure and ground state.", "Without a U, the gap in r²SCAN of a compound with moments on an open d shell can be several times too narrow."]}, "run_times": {"this_property": ["r²SCAN relaxation in a fixed cell, 6 runs (25 atoms, 100 k-points, spin-polarised): from 96 s (4 steps) to 3.5 min (5 steps) on 16 vCPUs, summing to 15 min.", "r²SCAN single point with band energies, 3 runs (25 atoms, 100 k-points, spin-polarised): from 32 s to 81 s (both of those: bands at 29 k-points) on 16 vCPUs, summing to 2.8 min.", "Together these used 4.6 vCPU-hours."]}}